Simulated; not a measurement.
{"formula": "KFeSe2", "space_group": "C2/c", "property": "band gap and magnetic moments under pressure", "method": {"name": "r²SCAN+rVV10, from cells of slightly less and more volume with the shape and atoms relaxed, at 0 K", "program": "dft", "known_error": "In our tests of r²SCAN on nine mostly stiff crystals without moments, the gap's dE/d ln V was on average 1.0 eV from the measured one and its dE/dP 7 meV per GPa, though a soft crystal's error per GPa can be many times that, and those tests say nothing of a magnet's slopes."}, "notes": ["The remaining notes are on the crystal's structure and ground state.", "Without a U, the gap in r²SCAN+rVV10 of a compound with moments on an open d shell can be several times too narrow.", "r²SCAN+rVV10 can choose the wrong magnetic order, or give one to a crystal that really has none."], "caution": "Some of these results are doubtful; see the notes after them.", "values": {"gap_slope_with_pressure_meV_per_GPa": -43.0, "gap_slope_with_log_volume_eV": 0.89, "least_direct_gap_slope_with_log_volume_eV": 0.78, "log_moment_slope_with_log_volume": 0.22, "hydrostatic_bulk_modulus_GPa": 20.8}, "structure": {"cell": {"a": 7.244, "b": 11.594, "c": 5.636, "beta": 113.94}, "sites": [["K", "4e", 0, 0.1382, 0.25], ["Fe", "4e", 0, 0.5037, 0.25], ["Se", "8f", 0.2027, 0.3855, 0.1116]], "relaxed_in": "r²SCAN+rVV10", "starting_structure": "a calculated one from the Materials Project"}, "ground_state": {"method": "r²SCAN+rVV10", "program": "dft", "energy_above_hull_meV_per_atom": 0, "band_gap_eV": 1.05, "magnetic_order": "antiferromagnetic"}, "notes_on_the_results": {"notes": ["With 2% less and more volume (steps of 0.02 in ln V), and the shape and atoms relaxed, in the same magnetic order, the pressure changes by +0.44 and −0.39 GPa, which is a bulk modulus of 20.8 GPa. Each 1% of volume changes a by 0.42%, b by 0.39% and c by 0.15%, and the angles too.", "The r²SCAN+rVV10 gap changes by −18 meV when squeezed and by +18 meV when stretched, so dE/d ln V is 0.89 eV and dE/dP is −43.0 meV per GPa.", "The least direct gap changes by −15 meV when squeezed and by +16 meV when stretched, so its dE/d ln V is 0.78 eV and its dE/dP is −37.4 meV per GPa.", "The integral of the spin density's size, which is 0.93 μB per atom, changes by −0.46% when squeezed and by +0.43% when stretched, so d ln m/d ln V is 0.22.", "A slope of under 1 eV in the volume is within the method's error, so even its sign is unsure."]}, "run_times": {"this_property": ["r²SCAN+rVV10 relaxation in a fixed cell, 7 runs (8 atoms, 200 k-points, spin-polarised): from 22 s (1 step) to 52 s (4 steps) on 16 vCPUs (AMD EPYC), summing to 4.5 min.", "r²SCAN+rVV10 single point with band energies, 3 runs (8 atoms, 200 k-points, bands at 53 k-points, spin-polarised): 20 to 30 s each on 16 vCPUs (AMD EPYC), summing to 78 s.", "Together these used 92 vCPU-minutes."]}}